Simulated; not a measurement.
{"formula": "C12H8FeMoN2O4", "space_group": "P2_1/m", "property": "magnetic ordering temperature, exchange couplings and magnons", "method": {"name": "r²SCAN+rVV10 fit to collinear orders' energies, with a classical Monte Carlo", "program": "The DFT code and UppASD 6.0.2", "known_error": "On insulators in our tests, it came within a quarter of the measured ordering temperature for 8 of 17, and was mostly too high."}, "notes": ["These values belong to the calculated collinear order, which may well not be the real one, and another order would have others.", "The couplings are from the energies of collinear orders, with the relaxed crystal held. 15 runs were made, in cells of up to 112 atoms. The k-meshes have 18 to 36 points.", "The Curie–Weiss temperature is much rougher than an ordering temperature, and can have the wrong sign where couplings compete.", "A coupling's neighbours are the number of such pairs that an atom of its first site has, on average.", "With the same couplings, quantum spins S would have mean-field and Curie–Weiss temperatures (S + 1)/S times as large as these classical ones.", "For Cr, Mn, Fe and Ni, r²SCAN's couplings are about 1.2 to 2.2 times too strong (judging by Alaei et al., arXiv:2504.15764). Classical spins order too low, which partly hides that in the temperature.", "The remaining notes are on the crystal's structure and ground state.", "Without a U, the gap in r²SCAN+rVV10 of a compound with moments on an open d shell can be several times too narrow.", "r²SCAN+rVV10 can choose the wrong magnetic order, or give one to a crystal that really has none."], "caution": "Some of these results are doubtful; see the notes after them.", "structure": {"cell": {"a": 8.791, "b": 6.303, "c": 10.484, "beta": 100.61}, "sites": [["N", "2e", 0.0682, 0.25, 0.3885], ["N", "2e", 0.1436, 0.25, 0.1556], ["H", "2e", 0.1225, 0.25, 0.8341], ["H", "2e", 0.1308, 0.25, 0.5874], ["H", "2e", 0.3087, 0.25, 0.0387], ["H", "2e", 0.5566, 0.25, 0.1925], ["H", "2e", 0.6261, 0.25, 0.9759], ["H", "2e", 0.6403, 0.25, 0.4366], ["H", "2e", 0.8356, 0.25, 0.8389], ["H", "2e", 0.8593, 0.25, 0.6262], ["Fe", "2e", 0.2885, 0.25, 0.34], ["Mo", "2e", 0.4975, 0.25, 0.6831], ["C", "2e", -0.0096, 0.25, 0.1597], ["C", "2e", 0.0332, 0.25, 0.5071], ["C", "2e", 0.0782, 0.25, 0.924], ["C", "2e", 0.1856, 0.25, 0.0402], ["C", "2e", 0.6768, 0.25, 0.1818], ["C", "2e", 0.7158, 0.25, 0.0622], ["C", "2e", 0.7598, 0.25, 0.4231], ["C", "2e", 0.7926, 0.25, 0.2969], ["C", "2e", 0.874, 0.25, 0.0477], ["C", "2e", 0.881, 0.25, 0.5278], ["C", "2e", 0.9222, 0.25, 0.9272], ["C", "2e", 0.9499, 0.25, 0.2847], ["O", "2e", 0.3747, 0.25, 0.7929], ["O", "2e", 0.3854, 0.25, 0.5227], ["O", "4f", 0.3837, 0.5169, 0.2946]], "relaxed_in": "r²SCAN+rVV10", "starting_structure": "a measured one from the Crystallography Open Database"}, "values": {"curie_temperature_K": 16, "mean_field_temperature_K": 48, "curie_weiss_temperature_K": 48, "model_keeps_the_order": true, "magnon_bandwidth_meV": 9.2, "spin_wave_stiffness_meV_Å2": 12, "exchange_stiffness_pJ_per_m": 0.06, "mean_spins_with_what_they_induce_μB": {"Fe": 4.0}, "chief_couplings": [{"pair": "Fe–Fe", "distance_Å": 5.51, "neighbours": 2, "J_meV": 3.87}, {"pair": "Fe–Fe", "distance_Å": 6.3, "neighbours": 2, "J_meV": 2.03}, {"pair": "Fe–Fe", "distance_Å": 7.29, "neighbours": 2, "J_meV": 0.09}, {"pair": "Fe–Fe", "distance_Å": 8.55, "neighbours": 2, "J_meV": 0.15}]}, "ground_state": {"method": "r²SCAN+rVV10", "program": "dft", "energy_above_hull_meV_per_atom": 173, "magnetic_order": "ferromagnetic", "kind_of_order_is_decided_in_this_method": false}, "notes_on_the_results": {"notes": ["They are fitted to E = −Σ J e·e over pairs of unit vectors, so a positive J favours parallel spins. There are 6 couplings, out to 9.2 Å, which take in those of longer bonds. Of the couplings, 2 are too small to tell from none, and taken as none. The fit misses the energies by 0.02 meV per spin, where those energies span 8.2 meV per spin.", "All of one atom's couplings add up to: Fe +12.3 meV.", "In the model this order is stable against every small turn, so no spiral, canting or other order lies lower.", "In one direction its order has next to no stiffness, since its layers or chains are hardly coupled or since couplings cancel, and a lone layer or chain of such spins never quite orders. So the Monte Carlo's figure is only an estimate: the temperature at which the order spreads across the finite sample that was simulated, or across one of its layers. Whether and where the real crystal orders would depend on its anisotropy and on quantum fluctuations, which are left out.", "The magnons are from linear spin-wave theory without anisotropy. Their stiffness is the geometric mean of three principal values that run from 2.1 to 61 meV Å².", "The remaining notes are on the crystal's structure and ground state.", "The crystal's relaxation moved far from the starting structure.", "Its volume ends 6% smaller than in the measured structure from which it began. The calculation leaves out thermal and zero-point expansion.", "The magnetic order is undecided, since the lowest states are too close to rank with confidence."]}, "run_times": {"this_property": ["r²SCAN+rVV10 single point, 15 runs (spin-polarised): from 17 s (56 atoms, 36 k-points) to 52 s (112 atoms, 20 k-points) on 16 vCPUs (AMD EPYC), summing to 8.9 min.", "UppASD, classical Heisenberg Monte Carlo temperature scan with the model's ground state and spin waves (2 spins and 8 couplings per cell, supercells of some thousands of spins): 23 s on 16 vCPUs (AMD EPYC).", "Together these used 2.5 vCPU-hours."]}}